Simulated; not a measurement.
{"formula": "AgZn6Al3", "space_group": "P-3m1", "property": "electric field gradients and quadrupole couplings", "method": {"name": "r²SCAN", "program": "dft", "known_error": "In our tests on 74 crystals, 83 quadrupole couplings of various elements lay typically 10% from the measured ones, and within 25% four times in five, though small ones can be far off."}, "notes": ["The gradients are for atoms at rest. Vzz is the tensor's principal value of largest size. A coupling is the size of eQVzz/h, for the isotope's tabulated quadrupole moment Q (Stone, IAEA, INDC(NDS)-0833, 2021). A site's number counts its element's sites in the structure's order."], "caution": "Some of these results are doubtful; see the notes after them.", "values": {"sites": {"Ag": {"Vzz_1e21_V_per_m2": 2.76, "asymmetry": 0.0}, "Zn1": {"Vzz_1e21_V_per_m2": -2.71, "asymmetry": 0.0, "isotope": "67Zn", "quadrupole_coupling_size_MHz": 7.99, "highest_NQR_line_MHz": 2.4}, "Zn2": {"Vzz_1e21_V_per_m2": -2.78, "asymmetry": 0.0, "isotope": "67Zn", "quadrupole_coupling_size_MHz": 8.2, "highest_NQR_line_MHz": 2.46}, "Zn3": {"Vzz_1e21_V_per_m2": -2.68, "asymmetry": 0.0, "isotope": "67Zn", "quadrupole_coupling_size_MHz": 7.89, "highest_NQR_line_MHz": 2.37}, "Al1": {"Vzz_1e21_V_per_m2": -0.26, "asymmetry": 0.0, "Vzz_axis": "along c", "isotope": "27Al", "quadrupole_coupling_size_MHz": 0.938, "highest_NQR_line_MHz": 0.281}, "Al2": {"Vzz_1e21_V_per_m2": -0.33, "asymmetry": 0.0, "Vzz_axis": "along c", "isotope": "27Al", "quadrupole_coupling_size_MHz": 1.18, "highest_NQR_line_MHz": 0.354}}}, "structure": {"cell": {"a": 2.848, "c": 21.595}, "sites": [["Ag", "1a", 0, 0, 0], ["Zn", "2d", "1/3", "2/3", 0.1016], ["Zn", "2d", "1/3", "2/3", 0.3993], ["Zn", "2d", "1/3", "2/3", 0.6977], ["Al", "1b", 0, 0, 0.5], ["Al", "2c", 0, 0, 0.2015]], "relaxed_in": "r²SCAN", "starting_structure": "a calculated one from the Alexandria database"}, "ground_state": {"method": "r²SCAN", "program": "dft", "energy_above_hull_meV_per_atom": 30, "magnetic_order": "none"}, "notes_on_the_results": {"notes": ["At Al1, a coarser mesh of k-points changes the gradient by 5%.", "At Al2, a coarser mesh of k-points changes the gradient by 15%.", "By Löwdin's projections, Al1's p orbital along the axis of Vzz holds 1.12 electrons, and the two across it 0.78 each on average; Al2's p orbital along the axis of Vzz holds 1.14 electrons, and the two across it 0.78 each on average. These counts move charge from anions to cations, so they compare only between sites with like neighbours, and to about 0.03 electron. In our tests such counts followed large changes of a gradient, but not always those of about 10%.", "At Ag, Zn1, Zn2 and Zn3, a coarser mesh of k-points may change the gradient by up to a quarter, or by 0.04 × 10²¹ V/m² where it is small."]}, "run_times": {"this_property": ["r²SCAN single point with electric field gradients, 2 runs (10 atoms): 10 s (1,452 k-points) and 16 s (3,364 k-points) on 16 vCPUs (AMD EPYC).", "r²SCAN single point (10 atoms, 867 k-points): 29 s on 4 vCPUs (AMD EPYC).", "Together these used 8.9 vCPU-minutes."]}}